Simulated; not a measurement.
{"material": "amorphous SiO₂/largely crystalline HfO₂ with an oxide layer of 75% V and 25% W", "family": "dipole layers between amorphous silica and largely crystalline hafnia", "design": {"dopant": "W", "codopant": "V", "share": 75}, "added_cations_1e14_per_cm2": {"V": 5.44, "W": 1.81}, "method": "Learned potentials made this structure. NEP89 quenched the two films, and PET-MAD relaxed them, and then, with every mass set to 25 u, melted the middle of the stack at 5000 K, held it at 3200 K for 4.5 ps, cooled it to 1400 K in 9 ps and then to 100 K, and relaxed it. r²SCAN at 500 eV (PAW, Γ point, dipole correction) then relaxed it for up to 12 steps, towards 0.12 eV/Å. Atoms tagged 0 stayed where the potentials put them, and those tagged 2 moved as one body. The undoped stacks' and crystalline oxides' values were calculated beforehand in the DFT code, with the same PAW files. A threshold shift is the vacuum step of a blank, which is the same stack with a layer of HfO₂, less this stack's.", "check_against_measurements": "This method missed its check: for six elements, differences between mean shifts were 0.32 V off, where 0.25 was allowed and predicting no change gives 0.44. That supports a large change's direction, and not its size. The other quantities are unchecked. No measured shift was compared for V. No measured shift was compared for W.", "limits": "There is no silicon channel, gate metal or fixed charge, and the layer was put at the interface by hand. The potentials have no explicit long-range electrostatics. PET-MAD's energies favour large dipoles more than r²SCAN's do, so it probably exaggerates differences between layers. The slab's free faces can set its gap. The melt's height is fixed by an assumed volume for each oxide, which the added thickness mostly repeats.", "note": "This is one small glass. Its step scatters from glass to glass by 0.6 to 1.2 V, depending on the layer, so only the mean of many is a prediction. A state's shares are as the DFT code divides it among the atoms, and another division would give other shares.", "zero_of_the_shifts": "The blank only adds HfO₂ to HfO₂, which should shift nothing, yet its vacuum step lies 0.26 ± 0.05 V from that of the stack with no layer, for an unknown cause. So the zero of these shifts is unsure by about that much, and those from the blank were mostly more negative than the measured ones. This layer's mean shift is negative from the blank and positive from the stack with no layer, so the calculation doesn't show which way it moves a threshold.", "threshold_shift_of_all_cells_V": {"mean": -0.19, "standard_error": 0.072, "cells": 119, "mean_from_the_stack_with_no_layer": 0.081}, "r2SCAN": {"vacuum_step_hafnia_less_silica_eV": -0.968, "slab_gap_eV": 1.689, "highest_filled_state_shares": {"Si": 0.0, "O": 0.95, "Hf": 0.05, "V": 0.0, "W": 0.0}, "lowest_empty_state_shares": {"Si": 0.0, "O": 0.25, "Hf": 0.01, "V": 0.74, "W": 0.0}, "threshold_shift_V": -0.511, "largest_force_left_eV_per_angstrom": 0.099, "dopants": {"V": {"effective_coordination_number": 3.82, "oxygen_bond_angstrom": 1.718, "share_of_its_oxygens_on_Si": 0.14, "share_of_its_oxygens_on_Hf": 0.55}, "W": {"effective_coordination_number": 4.47, "oxygen_bond_angstrom": 1.822, "share_of_its_oxygens_on_Si": 0.3, "share_of_its_oxygens_on_Hf": 0.2}}, "Si_O_Si_bridges": 45, "oxygens_on_one_Si": 6, "O_O_bonds": 0}, "structure_from_the_learned_potentials": {"cell_angstrom": [10.5, 10.5, 30.0], "elements": "Si O Si O O O O O O Si O O Si O O O Si O O O Si O O O Si O O O O O Si O Si Si Si Si Si Si O O O O O Si Si O O O Si O O Si O Si Si O O Si O Si O O O O Si O O O O O Si O O Hf O O O O O O O O Hf Hf O Hf O O Hf O O O O O O O O O Hf Hf Hf Hf Hf Hf Hf O Hf O O O O O Hf Hf Hf Hf O O O Hf O O O Hf O O O Hf O O O O O Hf Hf O O O O Hf O Hf O O V O V O V O O O O O O O O O W O O V O O O V O V O O W O O", "tags": "00101001100001000111111100000101000011100011011011010110011001000110111021122122111211212121211222121211122111121121221122221122221212211212122111111111111111111111111111111", "positions_angstrom": [[4.132, 8.754, 5.838], [2.688, 8.373, 5.136], [1.327, 1.879, 12.448], [7.721, 10.191, 6.199], [5.576, 8.795, 14.206], [3.812, 10.216, 6.446], [1.936, 1.716, 5.957], [4.235, 2.28, 10.2], [4.786, 8.978, 11.692], [5.612, 3.394, 6.55], [0.353, 2.418, 8.046], [10.269, 0.332, 6.552], [8.254, 7.881, 8.374], [9.43, 3.016, 10.175], [8.756, 3.938, 7.809], [3.432, 5.638, 8.256], [9.342, 2.672, 8.64], [9.572, 7.667, 11.857], [2.37, 8.038, 11.819], [6.722, 1.86, 10.231], [1.972, 6.481, 11.519], [5.646, 4.399, 10.575], [8.236, 2.184, 12.257], [1.441, 6.418, 9.967], [0.407, 1.832, 6.508], [3.043, 1.366, 8.226], [9.001, 9.326, 8.356], [4.945, 4.82, 6.127], [0.233, 7.231, 5.458], [8.353, 10.192, 11.01], [9.237, 6.753, 5.896], [3.624, 7.853, 9.582], [8.638, 3.799, 6.182], [2.546, 6.866, 8.881], [3.883, 5.871, 6.701], [1.753, 7.31, 5.984], [8.331, 8.533, 11.251], [7.424, 1.018, 11.468], [3.068, 10.265, 10.296], [9.83, 2.774, 5.681], [2.514, 5.866, 5.806], [5.71, 3.415, 8.154], [8.998, 4.911, 11.938], [9.749, 6.218, 12.62], [7.04, 8.724, 5.98], [2.45, 2.449, 13.515], [1.818, 1.825, 10.888], [8.46, 1.379, 8.162], [5.615, 2.981, 9.742], [0.172, 2.993, 12.509], [4.424, 7.41, 6.726], [5.957, 9.298, 12.719], [5.634, 8.903, 5.176], [4.762, 4.961, 11.815], [9.289, 3.323, 11.754], [9.16, 6.843, 7.519], [8.917, 5.226, 5.468], [3.0, 1.312, 9.86], [7.941, 7.658, 9.923], [3.354, 1.25, 6.658], [6.888, 8.104, 7.502], [7.196, 8.347, 12.361], [7.098, 3.296, 5.885], [4.581, 2.198, 6.146], [8.854, 0.055, 7.312], [0.856, 5.951, 12.532], [6.342, 0.37, 12.51], [1.863, 7.658, 7.603], [4.553, 3.658, 12.783], [6.987, 6.659, 15.155], [3.442, 8.817, 10.864], [8.114, 7.74, 5.234], [9.223, 1.638, 24.809], [6.873, 1.72, 19.681], [8.185, 5.116, 21.076], [6.414, 1.635, 24.86], [9.224, 5.14, 24.807], [7.838, 8.402, 21.161], [1.484, 3.386, 23.048], [3.98, 8.636, 24.81], [1.746, 0.14, 16.221], [0.262, 5.464, 20.665], [3.172, 6.213, 17.008], [0.018, 10.384, 24.436], [7.895, 3.826, 14.736], [4.116, 3.127, 20.838], [3.974, 1.642, 24.805], [4.446, 4.78, 17.33], [7.852, 1.637, 23.337], [5.212, 1.341, 20.717], [4.016, 6.885, 22.851], [7.527, 5.129, 17.196], [9.23, 8.638, 24.81], [5.838, 6.533, 19.832], [6.978, 10.444, 15.81], [3.972, 5.14, 24.811], [6.413, 5.136, 24.861], [4.009, 3.393, 22.851], [7.196, 5.138, 19.19], [5.268, 6.886, 24.436], [6.878, 8.475, 19.401], [2.603, 5.138, 23.335], [9.522, 3.252, 20.708], [9.43, 7.042, 20.767], [4.079, 7.116, 20.69], [6.734, 3.387, 23.047], [0.021, 6.887, 24.432], [3.958, 0.745, 18.411], [1.484, 2.79, 16.565], [8.064, 1.864, 21.252], [10.419, 1.22, 20.414], [9.26, 3.385, 22.853], [1.812, 4.92, 19.514], [4.625, 2.826, 17.705], [7.851, 5.137, 23.336], [3.614, 10.438, 20.506], [9.263, 10.385, 22.852], [1.165, 5.137, 24.858], [8.215, 3.311, 19.24], [8.351, 0.81, 17.04], [1.164, 1.636, 24.864], [6.421, 8.638, 24.862], [6.738, 10.386, 23.044], [5.264, 3.387, 24.434], [0.563, 8.714, 14.691], [10.425, 8.741, 20.303], [6.739, 6.888, 23.05], [5.271, 10.385, 24.435], [1.488, 10.387, 23.048], [4.014, 10.383, 22.853], [2.903, 8.45, 17.355], [9.264, 6.888, 22.85], [3.113, 3.321, 19.127], [2.607, 8.638, 23.336], [2.6, 1.637, 23.337], [2.755, 1.661, 21.241], [3.166, 5.086, 21.166], [1.49, 6.888, 23.042], [10.022, 4.868, 16.179], [0.014, 3.385, 24.436], [6.112, 8.405, 17.324], [7.856, 8.637, 23.338], [1.171, 8.635, 24.859], [2.828, 8.642, 21.223], [0.247, 3.54, 17.222], [2.686, 4.84, 15.051], [5.758, 9.318, 15.939], [5.052, 8.953, 20.122], [5.465, 6.336, 14.48], [4.193, 7.031, 15.404], [9.394, 2.481, 17.007], [7.447, 10.425, 18.866], [1.507, 5.28, 17.56], [9.546, 0.272, 15.428], [5.25, 4.722, 14.838], [9.888, 10.385, 18.093], [8.318, 6.935, 19.068], [5.688, 3.6, 19.563], [3.638, 3.526, 14.415], [4.213, 2.443, 15.714], [3.058, 6.564, 19.071], [2.915, 10.1, 17.342], [0.362, 3.48, 19.055], [9.236, 6.261, 14.138], [0.907, 0.483, 13.165], [0.213, 10.3, 19.563], [3.263, 5.493, 11.502], [0.554, 10.285, 14.821], [4.338, 10.211, 16.165], [5.454, 6.153, 12.683], [8.366, 5.246, 15.533], [1.936, 10.234, 19.143], [6.507, 2.012, 17.612]]}, "structure_after_r2SCAN": {"cell_angstrom": [10.5, 10.5, 30.0], "elements": "Si O Si O O O O O O Si O O Si O O O Si O O O Si O O O Si O O O O O Si O Si Si Si Si Si Si O O O O O Si Si O O O Si O O Si O Si Si O O Si O Si O O O O Si O O O O O Si O O Hf O O O O O O O O Hf Hf O Hf O O Hf O O O O O O O O O Hf Hf Hf Hf Hf Hf Hf O Hf O O O O O Hf Hf Hf Hf O O O Hf O O O Hf O O O Hf O O O O O Hf Hf O O O O Hf O Hf O O V O V O V O O O O O O O O O W O O V O O O V O V O O W O O", "tags": "00101001100001000111111100000101000011100011011011010110011001000110111021122122111211212121211222121211122111121121221122221122221212211212122111111111111111111111111111111", "positions_angstrom": [[4.132, 8.754, 5.838], [2.688, 8.373, 5.136], [1.383, 1.928, 12.439], [7.721, 10.191, 6.199], [5.618, 8.838, 14.185], [3.812, 10.216, 6.446], [1.936, 1.716, 5.957], [4.267, 2.286, 10.197], [4.831, 8.964, 11.66], [5.612, 3.394, 6.55], [0.353, 2.418, 8.046], [10.269, 0.332, 6.552], [8.254, 7.881, 8.374], [9.438, 3.029, 10.172], [8.756, 3.938, 7.809], [3.432, 5.638, 8.256], [9.342, 2.672, 8.64], [9.617, 7.689, 11.829], [2.405, 8.051, 11.815], [6.753, 1.882, 10.217], [2.013, 6.493, 11.521], [5.679, 4.424, 10.543], [8.244, 2.213, 12.255], [1.458, 6.416, 9.978], [0.407, 1.832, 6.508], [3.043, 1.366, 8.226], [9.001, 9.326, 8.356], [4.945, 4.82, 6.127], [0.233, 7.231, 5.458], [8.387, 10.219, 11.0], [9.237, 6.753, 5.896], [3.621, 7.871, 9.564], [8.638, 3.799, 6.182], [2.546, 6.866, 8.881], [3.883, 5.871, 6.701], [1.753, 7.31, 5.984], [8.368, 8.557, 11.241], [7.451, 1.04, 11.454], [3.092, 10.288, 10.314], [9.83, 2.774, 5.681], [2.514, 5.866, 5.806], [5.71, 3.415, 8.154], [9.037, 4.936, 11.94], [9.798, 6.247, 12.602], [7.04, 8.724, 5.98], [2.496, 2.536, 13.485], [1.847, 1.869, 10.874], [8.46, 1.379, 8.162], [5.638, 2.993, 9.736], [0.185, 2.995, 12.506], [4.424, 7.41, 6.726], [5.992, 9.316, 12.692], [5.634, 8.903, 5.176], [4.815, 4.988, 11.794], [9.308, 3.342, 11.752], [9.16, 6.843, 7.519], [8.917, 5.226, 5.468], [3.023, 1.33, 9.859], [7.949, 7.674, 9.927], [3.354, 1.25, 6.658], [6.888, 8.104, 7.502], [7.246, 8.376, 12.362], [7.098, 3.296, 5.885], [4.581, 2.198, 6.146], [8.854, 0.055, 7.312], [0.899, 5.963, 12.533], [6.359, 0.389, 12.478], [1.863, 7.658, 7.603], [4.627, 3.682, 12.754], [7.056, 6.696, 15.117], [3.469, 8.831, 10.854], [8.114, 7.74, 5.234], [9.385, 1.734, 24.77], [7.032, 1.82, 19.642], [8.302, 5.215, 21.046], [6.576, 1.731, 24.82], [9.386, 5.236, 24.767], [7.984, 8.478, 21.116], [1.646, 3.482, 23.008], [4.142, 8.732, 24.771], [1.859, 0.186, 16.166], [0.365, 5.481, 20.615], [3.275, 6.285, 16.981], [0.18, 10.481, 24.396], [7.984, 3.871, 14.706], [4.272, 3.218, 20.802], [4.136, 1.739, 24.766], [4.542, 4.849, 17.296], [8.014, 1.733, 23.297], [5.366, 1.429, 20.653], [4.178, 6.982, 22.811], [7.625, 5.203, 17.154], [9.392, 8.734, 24.77], [5.961, 6.622, 19.798], [7.09, 10.498, 15.75], [4.134, 5.236, 24.771], [6.575, 5.232, 24.821], [4.171, 3.489, 22.811], [7.315, 5.226, 19.158], [5.43, 6.983, 24.396], [7.016, 8.554, 19.368], [2.765, 5.234, 23.295], [9.673, 3.352, 20.663], [9.555, 7.101, 20.729], [4.205, 7.207, 20.65], [6.896, 3.483, 23.007], [0.183, 6.983, 24.392], [4.064, 0.846, 18.35], [1.647, 2.84, 16.524], [8.213, 1.975, 21.211], [10.53, 1.272, 20.335], [9.422, 3.482, 22.813], [1.952, 4.978, 19.474], [4.754, 2.882, 17.655], [8.013, 5.233, 23.296], [3.766, 10.527, 20.464], [9.425, 10.481, 22.812], [1.327, 5.233, 24.818], [8.378, 3.425, 19.194], [8.469, 0.846, 16.995], [1.326, 1.732, 24.824], [6.583, 8.734, 24.822], [6.9, 10.482, 23.004], [5.426, 3.483, 24.394], [0.697, 8.732, 14.647], [10.576, 8.798, 20.288], [6.901, 6.984, 23.01], [5.433, 10.481, 24.395], [1.65, 10.483, 23.008], [4.176, 10.48, 22.814], [3.003, 8.515, 17.311], [9.426, 6.984, 22.81], [3.265, 3.409, 19.099], [2.769, 8.734, 23.297], [2.762, 1.733, 23.297], [2.916, 1.751, 21.194], [3.292, 5.17, 21.133], [1.652, 6.985, 23.002], [10.126, 4.868, 16.134], [0.176, 3.482, 24.397], [6.24, 8.462, 17.288], [8.018, 8.733, 23.298], [1.333, 8.731, 24.82], [2.975, 8.743, 21.18], [0.399, 3.572, 17.189], [2.766, 4.912, 14.979], [5.868, 9.373, 15.91], [5.187, 9.036, 20.065], [5.545, 6.376, 14.444], [4.279, 7.079, 15.366], [9.557, 2.482, 16.986], [7.578, 10.509, 18.838], [1.616, 5.326, 17.523], [9.667, 0.268, 15.393], [5.325, 4.756, 14.804], [9.99, 10.362, 18.052], [8.45, 7.014, 19.024], [5.839, 3.685, 19.526], [3.717, 3.579, 14.395], [4.31, 2.491, 15.689], [3.178, 6.63, 19.04], [3.014, 10.169, 17.317], [0.531, 3.505, 19.006], [9.306, 6.325, 14.125], [1.025, 0.509, 13.14], [0.34, 10.34, 19.509], [3.312, 5.516, 11.497], [0.676, 10.302, 14.783], [4.46, 10.27, 16.159], [5.52, 6.182, 12.647], [8.471, 5.282, 15.506], [2.074, 10.294, 19.092], [6.648, 2.086, 17.571]]}, "run_times": ["melt and quench of 2 cells with the learned potential PET-MAD, 64 runs (173 atoms): 3,516 to 6,441 s each on 4 vCPUs (AMD EPYC).", "r²SCAN relaxation, 128 runs (173 atoms): 107 to 1,546 s each on 16 vCPUs (AMD EPYC, Intel Xeon).", "HSE06 single point, 4 runs (173 atoms): 647 to 3,188 s each on 16 vCPUs (AMD EPYC, Intel Xeon)."]}